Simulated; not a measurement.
{"series": "Br crossing amorphous Ti–Si–N with 43 to 50% N", "what_changes": "the share of Si", "about": "These values are gathered from the members' own records, and the series may have further members that aren't given here. A pair of members is compared in the methods that have both. The methods disagree on it if two put it in opposite orders, each by more than any stated margin, and it's otherwise too close to tell if one is within that margin. Signs are counted likewise. A percentage is null where the mean size is within the margin. Agreement between methods doesn't show that they're right.", "quantities": [{"quantity": "the solution energy at a cell's lowest site, from the element's gas (or diamond, or α-boron), in eV", "methods_and_checks": ["Plane-wave PAW DFT in VASP 6.6.1, as means over periodic cells of 100 to 120 atoms that learned potentials quenched. The learned potential PET-MAD-S 1.6 mapped the guest's sites and hops. r²SCAN chose among them, and relaxed the lowest site and the highest saddle. PBEsol and RPBE are single points on those structures, scaled to their own volumes of the host, and may themselves prefer others. No value includes vibrations, and the search can miss a lower site or chain. Between the cells of one glass, the activation energy of diffusion has a standard deviation of about 15%. The solution energy's is 0.06 eV for H in alloys and 0.2 eV in nitrides and carbides (of a typical 0.4 eV), 0.2 to 0.3 eV for N, O and F (about 10%), 0.3 to 0.4 eV for B, C and Cl (35 to 50%), and 0.2, 0.45 and 0.7 eV for He, S and Ar (about 20%). Br's is 0.7 eV, as large as its typical value. A smaller difference between two hosts may be chance. This sort of case hasn't been checked against measurements. For H in metallic glasses, the same calculation mostly gave barriers that were too high, by 30 to 80%, and too low a D."], "members": [{"member": "amorphous Ti₄₂Si₈N₅₀", "note": "The mean activation energies are over only 1 of the 3 cells. Its record lists doubts.", "r²SCAN": -1.3, "PBEsol": -1.46, "RPBE": -0.57}, {"member": "amorphous Ti₃₅Si₂₂N₄₃", "note": "The mean activation energies are over only 1 of the 3 cells. Its record lists doubts.", "r²SCAN": -1.03, "PBEsol": -1.29, "RPBE": -0.45}], "agreement": {"margin": 0.05, "all methods": {"on_each_member's_sign": {"agree": 2, "disagree": 0}, "on_each_pair's_order": {"agree": 1, "disagree": 0}}, "PBEsol against r²SCAN": {"on_each_member's_sign": {"agree": 2, "disagree": 0}, "on_each_pair's_order": {"agree": 1, "disagree": 0}, "mean_difference": -0.21, "mean_absolute_difference_as_percent_of_the_mean_size": 18.0, "mean_absolute_difference_in_changes_between_members_as_percent_of_their_mean_size": 37.0}, "RPBE against r²SCAN": {"on_each_member's_sign": {"agree": 2, "disagree": 0}, "on_each_pair's_order": {"agree": 1, "disagree": 0}, "mean_difference": 0.655, "mean_absolute_difference_as_percent_of_the_mean_size": 56.2, "mean_absolute_difference_in_changes_between_members_as_percent_of_their_mean_size": 55.6}}}, {"quantity": "the activation energy of permeation: the highest saddle on the lowest endless chain, from the element's gas (or diamond, or α-boron), in eV", "methods_and_checks": ["Plane-wave PAW DFT in VASP 6.6.1, as means over periodic cells of 100 to 120 atoms that learned potentials quenched. The learned potential PET-MAD-S 1.6 mapped the guest's sites and hops. r²SCAN chose among them, and relaxed the lowest site and the highest saddle. PBEsol and RPBE are single points on those structures, scaled to their own volumes of the host, and may themselves prefer others. No value includes vibrations, and the search can miss a lower site or chain. Between the cells of one glass, the activation energy of diffusion has a standard deviation of about 15%. The solution energy's is 0.06 eV for H in alloys and 0.2 eV in nitrides and carbides (of a typical 0.4 eV), 0.2 to 0.3 eV for N, O and F (about 10%), 0.3 to 0.4 eV for B, C and Cl (35 to 50%), and 0.2, 0.45 and 0.7 eV for He, S and Ar (about 20%). Br's is 0.7 eV, as large as its typical value. A smaller difference between two hosts may be chance. This sort of case hasn't been checked against measurements. For H in metallic glasses, the same calculation mostly gave barriers that were too high, by 30 to 80%, and too low a D."], "members": [{"member": "amorphous Ti₄₂Si₈N₅₀", "note": "The mean activation energies are over only 1 of the 3 cells. Its record lists doubts.", "r²SCAN": 3.85, "PBEsol": 3.22, "RPBE": 4.1}, {"member": "amorphous Ti₃₅Si₂₂N₄₃", "note": "The mean activation energies are over only 1 of the 3 cells. Its record lists doubts.", "r²SCAN": 4.62, "PBEsol": 4.25, "RPBE": 4.8}], "agreement": {"margin": 0.05, "all methods": {"on_each_member's_sign": {"agree": 2, "disagree": 0}, "on_each_pair's_order": {"agree": 1, "disagree": 0}}, "PBEsol against r²SCAN": {"on_each_member's_sign": {"agree": 2, "disagree": 0}, "on_each_pair's_order": {"agree": 1, "disagree": 0}, "mean_difference": -0.5, "mean_absolute_difference_as_percent_of_the_mean_size": 11.8, "mean_absolute_difference_in_changes_between_members_as_percent_of_their_mean_size": 33.8}, "RPBE against r²SCAN": {"on_each_member's_sign": {"agree": 2, "disagree": 0}, "on_each_pair's_order": {"agree": 1, "disagree": 0}, "mean_difference": 0.215, "mean_absolute_difference_as_percent_of_the_mean_size": 5.1, "mean_absolute_difference_in_changes_between_members_as_percent_of_their_mean_size": 9.1}}}, {"quantity": "the activation energy of diffusion: the highest saddle on the lowest endless chain, over the lowest site, in eV", "methods_and_checks": ["Plane-wave PAW DFT in VASP 6.6.1, as means over periodic cells of 100 to 120 atoms that learned potentials quenched. The learned potential PET-MAD-S 1.6 mapped the guest's sites and hops. r²SCAN chose among them, and relaxed the lowest site and the highest saddle. PBEsol and RPBE are single points on those structures, scaled to their own volumes of the host, and may themselves prefer others. No value includes vibrations, and the search can miss a lower site or chain. Between the cells of one glass, the activation energy of diffusion has a standard deviation of about 15%. The solution energy's is 0.06 eV for H in alloys and 0.2 eV in nitrides and carbides (of a typical 0.4 eV), 0.2 to 0.3 eV for N, O and F (about 10%), 0.3 to 0.4 eV for B, C and Cl (35 to 50%), and 0.2, 0.45 and 0.7 eV for He, S and Ar (about 20%). Br's is 0.7 eV, as large as its typical value. A smaller difference between two hosts may be chance. This sort of case hasn't been checked against measurements. For H in metallic glasses, the same calculation mostly gave barriers that were too high, by 30 to 80%, and too low a D."], "members": [{"member": "amorphous Ti₄₂Si₈N₅₀", "note": "The mean activation energies are over only 1 of the 3 cells. Its record lists doubts.", "r²SCAN": 4.88, "PBEsol": 4.47, "RPBE": 4.4}, {"member": "amorphous Ti₃₅Si₂₂N₄₃", "note": "The mean activation energies are over only 1 of the 3 cells. Its record lists doubts.", "r²SCAN": 4.88, "PBEsol": 4.85, "RPBE": 4.72}], "agreement": {"margin": 0.05, "all methods": {"on_each_member's_sign": {"agree": 2, "disagree": 0}, "on_each_pair's_order": {"agree": 0, "disagree": 0, "too_close_to_tell": 1}}, "PBEsol against r²SCAN": {"on_each_member's_sign": {"agree": 2, "disagree": 0}, "on_each_pair's_order": {"agree": 0, "disagree": 0, "too_close_to_tell": 1}, "mean_difference": -0.22, "mean_absolute_difference_as_percent_of_the_mean_size": 4.5, "mean_absolute_difference_in_changes_between_members_as_percent_of_their_mean_size": null}, "RPBE against r²SCAN": {"on_each_member's_sign": {"agree": 2, "disagree": 0}, "on_each_pair's_order": {"agree": 0, "disagree": 0, "too_close_to_tell": 1}, "mean_difference": -0.32, "mean_absolute_difference_as_percent_of_the_mean_size": 6.6, "mean_absolute_difference_in_changes_between_members_as_percent_of_their_mean_size": null}}}]}